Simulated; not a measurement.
{"formula": "LiI", "space_group": "Fm-3m", "property": "the optical frequencies, with the atoms that move in each", "method": {"name": "lattice dynamics at Γ, starting from the crystal as relaxed in MS2", "program": "VASP 6.6.1", "run_in": "MS2", "as_run": ["VASP calculated the vibrations at Γ from displacements in MS2, for the relaxed crystal."], "in_general": "The harmonic frequencies at the zone centre of the primitive cell are calculated in the ground state's own method and magnetic order, for a metal or an insulator. They leave out the longitudinal shift, anharmonicity and the rest of the zone, so they can't show that a crystal is stable. Against 15 or more crystals' measurements, r²SCAN's and HSE06's highest frequency was typically 2 or 3% off, more if soft. Our DFT code gives the force constants, or VASP the forces on displaced atoms, from which our own scripts take them. The scripts impose the crystal's symmetry and the acoustic sum rule, and find the modes."}, "notes": ["VASP calculated the vibrations at Γ from displacements in MS2, for the relaxed crystal."], "structure": {"cell": {"a": 5.956}, "sites": [["Li", "4a", 0, 0, 0], ["I", "4b", 0.5, 0.5, 0.5]], "relaxed_in": "MS2", "starting_structure": "a measured one from the Crystallography Open Database"}, "values": {"lowest_optical_vibration_at_Γ_in_cm⁻¹": 130, "highest_vibration_at_Γ_without_the_longitudinal_shift_in_cm⁻¹": 130}, "notes_on_the_results": {"notes": ["Optical vibrations at Γ in cm⁻¹: 130 (×3). Its kinetic energy is 95% Li. In a polar crystal these are the transverse frequencies.", "Each element's frequency in cm⁻¹, if one of its atoms moved in every primitive cell, all in step, with the other atoms held, as a root mean square over sites and directions: Li 126 and I 30. The root mean square of all the frequencies at Γ, with the three acoustic ones as zero, is 92 cm⁻¹."]}, "run_times": {"this_calculation": ["VASP, MS2 forces in one displaced cell for Γ phonons, 4 runs (2 atoms, 6×6×6 k-mesh): 19 to 48 s each on 16 vCPUs, summing to 2.0 min."]}}